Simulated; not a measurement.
{"formula": "InSnSe", "space_group": "I4/mmm", "property": "orbital make-up of the electronic states", "method": {"name": "r²SCAN+rVV10, with Löwdin's projections of the states", "program": "our DFT code", "known_error": "In our tests on 61 crystals, our DFT code and VASP agreed within 0.05 eV on a centre and 1 point on a share nine times in ten, but another choice of orbitals often changes a share by 10 to 60% of itself, and typically moves a centre by 0.1 eV, or by 0.3 for an early metal's d and 0.7 for a metal's p."}, "notes": ["Our DFT code projects the states on free atoms' orbitals, made orthogonal by Löwdin's method, and our own script averages over energy, so counts and shares are approximate.", "A shell's centre is the mean energy of the middle 80% of its filled states, over all its element's atoms, and its marks are the means around their 10% and 90% points. Its count includes its share of the bonds, so a formally empty shell has one too.", "Energies are from the Fermi level, and states are counted down to −17 eV. A shell may have gaps between its marks, so its centre is a mean and needn't be a level. Weight in a distant band can pull a mark far out, and the centre too.", "Densities of states are of both spins, and are converged to about 5%, except beside narrow peaks and in dips. Those at the Fermi level are averaged over about 0.1 eV, so beside a steep edge they take in its tail.", "The rest of the states lies in shells that aren't named, such as most elements' outer s, or in no orbital, as between the atoms.", "These states are calculated without spin–orbit coupling, which would split In 5p, Se 4p and Sn 5p."], "structure": {"cell": {"a": 4.225, "c": 17.394}, "sites": [["In", "4e", 0, 0, 0.1685], ["Sn", "2a", 0, 0, 0], ["Sn", "2b", 0, 0, 0.5], ["Se", "4e", 0, 0, 0.3278]], "relaxed_in": "r²SCAN+rVV10", "starting_structure": "a calculated one from the Alexandria database"}, "values": {"filled_shells": {"In 5s": {"electrons_per_atom": 1.3, "centre_eV": -4.85, "lower_mark_eV": -8.6, "upper_mark_eV": -0.7}, "In 5p": {"electrons_per_atom": 1.4, "centre_eV": null, "lower_mark_eV": null, "upper_mark_eV": -1.5}, "Sn 5s": {"electrons_per_atom": 1.5, "centre_eV": -7.13, "lower_mark_eV": -9.8, "upper_mark_eV": -2.5}, "Sn 5p": {"electrons_per_atom": 2.4, "centre_eV": -3.27, "lower_mark_eV": null, "upper_mark_eV": -0.7}, "Se 4p": {"electrons_per_atom": 4.5, "centre_eV": -3.47, "lower_mark_eV": -6.2, "upper_mark_eV": -1.4}}, "states_at_the_fermi_level_per_eV_per_atom": 0.3, "mean_states_per_eV_per_atom_in_ranges_from_the_fermi_level": {"−1.5 to 0 eV": 0.38, "−0.3 to 0 eV": 0.3, "0 to 0.3 eV": 0.3, "0 to 1.5 eV": 0.33}, "shares_at_the_fermi_level_percent": {"Sn 5p": 35, "In 5s": 25, "Se 4p": 20, "In 5p": 10, "Sn 5s": 6, "the rest": 4}, "states_at_the_fermi_level_per_eV_per_atom_of_its_element": {"In 5s": 0.23, "In 5p": 0.088, "Sn 5s": 0.051, "Sn 5p": 0.32, "Se 4p": 0.18}}, "ground_state": {"method": "r²SCAN+rVV10", "program": "our DFT code", "energy_above_hull_meV_per_atom": 82, "magnetic_order": "none"}, "notes_on_the_results": {"notes": ["Part of In 5p lies far down, among the s bands, which pull its lower mark down to −13.6 eV, and can pull its centre too, which comes out at −5.41 eV, so neither is given as a value.", "Part of Sn 5p lies far down, among the s bands, which pull its lower mark down to −8.1 eV, so that isn't given as a value.", "Within 1.5 eV of the Fermi level the density of states, per eV and atom and averaged over about 0.1 eV, is highest (0.57) at −1.35 eV. Within 1.5 eV of the Fermi level it is lowest (0.27) at −0.45 eV."]}, "run_times": {"this_property": ["Our DFT code, r²SCAN+rVV10 single point with density of states (6 atoms, 9×9×9 k-mesh, 16×16×16 k-mesh for the density of states): 28 s on 16 vCPUs (Intel Xeon)."]}}